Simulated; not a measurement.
{"formula": "ErPt2Si2", "space_group": "P4/nmm", "property": "surface energy and work function", "of": {"face": "(1 0 0)", "termination": "ErPt2Si2, with ErPt2Si2 at 2.07 Å beneath it as cut"}, "method": {"name": "r²SCAN on a slab", "program": "our DFT code", "known_error": "In our r²SCAN tests, work functions were 0.2 eV too low on average and up to 0.7 (37 faces of 16 crystals), and five elements' mean surface energies within 21% of measurement; compounds' are untested."}, "notes": ["The surface stress is rough: in our test on one face of a metal, it went from 0.8 to 1.9 N/m with the mesh and the thickness.", "The cut breaks 14.7 Er–Pt (3.17 to 3.24 Å), 14.7 Er–Si (3.14 to 3.21 Å), 9.8 Pt–Si (2.41 to 2.46 Å) and 4.9 Pt–Pt (2.92 Å) bonds per nm², for the two new faces together.", "The slab is bare and stoichiometric. A learned potential (PET-OMat) chose its cut and starting positions, from which r²SCAN relaxed it. A reconstruction may have been missed, and no other thickness was tried.", "The values leave out spin–orbit coupling.", "The remaining notes are on the crystal's structure and ground state.", "Er is calculated as trivalent, with its 4f electrons held in the core, so their moment and levels are left out. Its PAW file is pslibrary's, regenerated with an added f projector that was set by agreement with VASP.", "The ground state's values with spin–orbit coupling are our DFT code's without it, plus the changes that VASP finds in r²SCAN, since our DFT code can't add it with our PAW files that hold 4f electrons in the core."], "values": {"surface_energy_J_per_m2": 1.42, "work_function_eV": 4.4, "tensile_surface_stress_averaged_over_directions_N_per_m": 2.9, "outer_atoms_move_out_from_slab_middle_A": {"Er": -0.19, "Pt": {"least": -0.28, "greatest": 0.06}, "Si": {"least": 0.04, "greatest": 0.21}}}, "structure": {"origin_choice": 2, "cell": {"a": 4.136, "c": 9.886}, "sites": [["Er", "2c", 0.25, 0.25, 0.2516], ["Pt", "2a", 0.75, 0.25, 0], ["Pt", "2c", 0.25, 0.25, 0.6258], ["Si", "2b", 0.75, 0.25, 0.5], ["Si", "2c", 0.25, 0.25, 0.865]], "relaxed_in": "r²SCAN", "starting_structure": "a calculated one from the Materials Project", "slab": {"atoms": 30, "thickness_A": 12.4, "surface_cell": {"a": 4.14, "b": 9.89, "gamma": 90.0}}}, "ground_state": {"method": "r²SCAN", "program": "our DFT code", "energy_above_hull_meV_per_atom": 0, "magnetic_order_without_4f_moments": "none"}, "run_times": {"this_property": ["The learned potential PET-OMat, first guess at the structure, which DFT may not use (10 atoms): 14 s on 4 vCPUs (Intel Xeon).", "The learned potential PET-OMat, screening and relaxations of candidate slabs, 3 runs (at most 112 atoms): from 46 s (1 face) to 3.6 min (13 faces) on 16 vCPUs (AMD EPYC), summing to 5.2 min.", "Our DFT code, r²SCAN relaxation in a fixed cell, 4 runs (cell with vacuum): from 21 s (20 atoms, 81 k-points, 5 steps) to 97 s (50 atoms, 28 k-points, 8 steps) on 16 vCPUs (AMD EPYC), summing to 3.2 min.", "Our DFT code, r²SCAN single point, 7 runs: from 12 s (10 atoms, 1,372 k-points) to 70 s (50 atoms, 50 k-points, cell with vacuum) on 16 vCPUs (AMD EPYC), summing to 3.9 min.", "Together these used 3.3 vCPU-hours.", "These runs were for 4 cuts of its faces together."]}}